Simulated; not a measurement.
{"formula": "Sr4AgAuN2", "space_group": "Amm2", "property": "optical response and colour of a metal", "method": {"name": "r²SCAN", "program": "dft", "known_error": "In our tests on 21 metals, its reflectance near 633 nm missed the measured one by 4 percentage points in the median, but by 19 to 28 in copper, TiN and AuAl₂, and in an earlier test by 38 in VN."}, "notes": ["The spectrum is that of independent particles, without local fields or spin–orbit coupling. The free electrons' damping isn't calculated, but taken as 0.1 eV. The transitions between bands are smeared by 0.1 eV, and their lifetimes, which would smooth peaks and dips, are left out.", "A reflectance is a flat surface's at normal incidence, and the colour is that of its mirror reflection in daylight. They and ε are means over polarisations. The film is free-standing and has that mean ε, and the sunlight is AM1.5G. The sphere is far smaller than the wavelength, and a value for a range is a mean over photon energy. The dip is the lowest clear local minimum from 390 to 750 nm, and its place is only rough."], "caution": "Some of these results are doubtful; see the notes after them.", "structure": {"cell": {"a": 5.251, "b": 3.767, "c": 19.255}, "sites": [["Sr", "2a", 0, 0, 0], ["Sr", "2a", 0, 0, 0.1825], ["Sr", "2b", 0.5, 0, 0.3874], ["Sr", "2b", 0.5, 0, 0.5704], ["Ag", "2a", 0, 0, 0.8217], ["Au", "2b", 0.5, 0, 0.7485], ["N", "2a", 0, 0, 0.5926], ["N", "2b", 0.5, 0, 0.9776]], "relaxed_in": "r²SCAN", "starting_structure": "a calculated one from the Open Quantum Materials Database"}, "values": {"unscreened_plasma_energy_of_free_electrons_eV": null, "polarisation_of_plasmon_and_onset": "none, as they are those of the mean ε", "lowest_plasmon_eV": null, "interband_onset_eV": null, "reflectance_percent": {"450 nm": 39, "550 nm": 43, "633 nm": 46, "650 nm": 46}, "permittivity_at_633_nm": {"ε1": 2.3, "ε2": 15}, "dip_in_reflectance": {"wavelength_nm": 490, "reflectance_percent": 36}, "interband_ε2": {"0.5 eV": 13, "0.75 eV": 2.7, "1 eV": 3.8, "1.25 eV": 9.0, "1.5 eV": 16, "2 eV": 14, "3 eV": 7.9, "5 eV": 4.0}, "colour_CIELAB": {"L*": 71, "a*": 3, "b*": 5, "C*": 6}, "sunlight_absorbed_by_an_opaque_piece_percent": 59, "daylight_through_a_10_nm_film_percent": 39, "width_of_hyperbolic_range_eV": 0.3, "absorption_of_a_small_sphere_in_water_um2_per_um3": {"400 to 700 nm": 23, "700 to 1350 nm": 4.2}, "mean_interband_ε2_from_800_to_2500_nm": 7.4}, "ground_state": {"method": "r²SCAN", "program": "dft", "energy_above_hull_meV_per_atom": 5, "magnetic_order": "none"}, "notes_on_the_results": {"notes": ["In this method it is a semimetal, whose few free carriers depend on how the Fermi level is smeared. Their plasma energy comes out about 0.5 eV (0.7 along a, 0.4 along b and 0.1 along c), which is too rough to count as a value, and the plasmon gets none either.", "Up to 8 eV, the mean ε₂ of the transitions between bands has local peaks of 17 at 1.8 eV and 4.0 at 5.1 eV. It is already over 1 at 0.3 eV, the lowest energy that is looked at, so no onset is given.", "At 633 nm, by axis, ε is −3.0 + 16i along a, 4.3 + 11i along b and 5.5 + 17i along c. Depending on the polarisation, it reflects 54% along a, 38% along b and 47% along c, a contrast of 16 points.", "Between 0.5 and 5 eV, a small sphere of it in water absorbs with its most prominent peak at 3.68 eV, where its cross-section for each volume is 70 μm² per μm³ and ε is −2.3 + 3.3i for the polarisation that absorbs most. The sphere's plasmon needs ε₁ near −3.5 and a small ε₂.", "From 0.48 eV to 0.78 eV the crystal is hyperbolic: ε₁ is negative for one polarisation and positive for another, and in both larger in size than ε₂. The loss matters least at 0.64 eV, where ε is 7.7 + 1.5i along a, −16 + 8.4i along b and 13 + 1.7i along c. Its lower end is set by the negative ε₁, and just beyond it ε is −40 + 43i along b. Its upper end is set by the negative ε₁, and just beyond it ε is −3.5 + 3.7i along b.", "The remaining notes are on the crystal's structure and ground state.", "The ground state's bands, in r²SCAN, touch or overlap only slightly, and that functional can close a real gap."]}, "run_times": {"this_property": ["r²SCAN single point with independent-particle optics (8 atoms, 160 k-points, 74 empty bands, k·p interpolation between the k-points): 48 min on 4 vCPUs (AMD EPYC)."]}}